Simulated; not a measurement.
{"material": "amorphous SiO₂/largely crystalline HfO₂ with an oxide layer of 50% Po and 50% Ti", "family": "dipole layers between amorphous silica and largely crystalline hafnia", "design": {"dopant": "Po", "codopant": "Ti", "share": 50}, "added_cations_1e14_per_cm2": {"Po": 3.63, "Ti": 3.63}, "method": "Learned potentials made this structure. NEP89 quenched the two films, and PET-MAD relaxed them, and then, with every mass set to 25 u, melted the middle of the stack at 5000 K, held it at 3200 K for 4.5 ps, cooled it to 1400 K in 9 ps and then to 100 K, and relaxed it. r²SCAN at 500 eV (PAW, Γ point, dipole correction) then relaxed it for up to 12 steps, towards 0.12 eV/Å. Atoms tagged 0 stayed where the potentials put them, and those tagged 2 moved as one body. The undoped stacks' and crystalline oxides' values were calculated beforehand in the DFT code, with the same PAW files. A threshold shift is the vacuum step of a blank, which is the same stack with a layer of HfO₂, less this stack's.", "check_against_measurements": "This method missed its check: for six elements, differences between mean shifts were 0.32 V off, where 0.25 was allowed and predicting no change gives 0.44. That supports a large change's direction, and not its size. The other quantities are unchecked. No measured shift was compared for Po. Measured with Ti alone, in other stacks: about +0.25 V for 1 nm of its oxide (Maeng et al., Applied Physics Letters 96, 082905, 2010).", "limits": "There is no silicon channel, gate metal or fixed charge, and the layer was put at the interface by hand. The potentials have no explicit long-range electrostatics. PET-MAD's energies favour large dipoles more than r²SCAN's do, so it probably exaggerates differences between layers. The slab's free faces can set its gap. The melt's height is fixed by an assumed volume for each oxide, which the added thickness mostly repeats.", "note": "This is one small glass. Its step scatters from glass to glass by 0.6 to 1.2 V, depending on the layer, so only the mean of many is a prediction. A state's shares are as the DFT code divides it among the atoms, and another division would give other shares.", "zero_of_the_shifts": "The blank only adds HfO₂ to HfO₂, which should shift nothing, yet its vacuum step lies 0.26 ± 0.05 V from that of the stack with no layer, for an unknown cause. So the zero of these shifts is unsure by about that much, and those from the blank were mostly more negative than the measured ones.", "threshold_shift_of_all_cells_V": {"mean": -0.823, "standard_error": 0.069, "cells": 125, "mean_from_the_stack_with_no_layer": -0.55}, "r2SCAN": {"vacuum_step_hafnia_less_silica_eV": 0.182, "slab_gap_eV": 2.211, "highest_filled_state_shares": {"Si": 0.0, "O": 0.95, "Hf": 0.05, "Ti": 0.0, "Po": 0.0}, "lowest_empty_state_shares": {"Si": 0.03, "O": 0.47, "Hf": 0.01, "Ti": 0.02, "Po": 0.47}, "threshold_shift_V": -1.799, "largest_force_left_eV_per_angstrom": 0.41, "dopants": {"Po": {"effective_coordination_number": 3.49, "oxygen_bond_angstrom": 2.071, "share_of_its_oxygens_on_Si": 0.27, "share_of_its_oxygens_on_Hf": 0.6}, "Ti": {"effective_coordination_number": 4.23, "oxygen_bond_angstrom": 1.858, "share_of_its_oxygens_on_Si": 0.25, "share_of_its_oxygens_on_Hf": 0.56}}, "Si_O_Si_bridges": 43, "oxygens_on_one_Si": 10, "O_O_bonds": 0}, "structure_from_the_learned_potentials": {"cell_angstrom": [10.5, 10.5, 29.0], "elements": "Si O Si O O O O O O Si O O O O Si Si O Si O Si O O O O Si O Si Si O O Si O O Si Si Si O O O Si O Si O O O Si Si Si Si O O O O O O O O O O O Si Si O O Si O O Si O O O O Hf O O O O O O O O O O O Hf Hf Hf O Hf O O O O O Hf Hf O O Hf O Hf O O O Hf O O O O Hf Hf O O Hf O O O O Hf Hf O O Hf Hf O O Hf O O Hf O O O Hf Hf O O O Hf O Hf O Hf O O Ti O O O O Po O Po O O Ti O O O Ti O Ti O O O Po O Po", "tags": "111010101100101011100001100001100000100110101101111001101110001000011100111121222112111212221112212122221211222122212111211211122111122112212222111111111111111111111111", "positions_angstrom": [[6.723, 9.095, 10.765], [0.08, 1.169, 10.438], [3.04, 8.234, 11.768], [9.895, 1.526, 6.072], [5.888, 9.864, 11.933], [2.95, 8.216, 5.35], [3.982, 1.275, 11.874], [3.954, 6.67, 8.774], [9.334, 3.04, 11.824], [10.16, 1.615, 11.983], [7.539, 0.433, 5.303], [5.524, 9.154, 5.275], [1.516, 7.601, 11.697], [8.316, 4.594, 7.715], [8.577, 6.955, 15.125], [4.426, 3.384, 8.598], [0.789, 10.116, 16.374], [7.218, 4.572, 8.878], [2.167, 2.494, 10.217], [0.412, 2.685, 6.615], [1.203, 8.597, 7.261], [1.874, 0.763, 8.239], [1.94, 2.366, 6.198], [7.436, 6.041, 9.563], [8.166, 6.436, 10.961], [10.326, 4.081, 6.05], [7.068, 9.426, 5.745], [8.041, 10.284, 8.344], [0.317, 2.795, 8.244], [5.77, 8.375, 9.69], [3.473, 2.601, 11.164], [9.375, 7.399, 7.295], [2.1, 6.208, 6.844], [9.219, 7.242, 5.678], [4.06, 9.236, 6.004], [2.875, 1.327, 7.049], [6.51, 3.029, 15.525], [3.12, 4.274, 8.269], [8.546, 5.795, 5.352], [7.834, 3.626, 11.603], [7.685, 7.923, 11.37], [1.636, 7.568, 6.071], [7.736, 5.234, 11.967], [5.764, 4.244, 8.244], [7.503, 3.46, 10.033], [4.627, 0.078, 12.756], [8.265, 1.59, 6.18], [4.327, 8.215, 9.024], [0.643, 7.022, 10.45], [4.639, 3.077, 10.164], [7.624, 10.144, 9.895], [0.289, 7.352, 5.145], [3.415, 0.221, 6.005], [9.807, 6.271, 10.984], [3.324, 8.717, 10.224], [9.588, 9.929, 8.009], [6.865, 3.04, 12.743], [3.372, 9.483, 12.777], [9.687, 0.586, 18.164], [7.849, 1.303, 7.759], [10.303, 8.498, 8.058], [2.657, 5.803, 8.318], [1.512, 6.03, 9.487], [7.112, 9.356, 7.377], [8.732, 4.411, 6.171], [4.313, 8.902, 7.555], [8.168, 8.371, 5.143], [1.06, 1.761, 9.283], [9.424, 0.404, 12.687], [0.064, 8.248, 9.607], [4.19, 2.051, 7.695], [7.878, 3.098, 5.679], [7.816, 10.35, 18.206], [0.936, 2.22, 12.922], [0.86, 5.713, 20.205], [0.827, 8.24, 19.975], [0.74, 4.204, 23.856], [2.671, 7.507, 15.192], [4.241, 4.204, 23.856], [0.741, 9.453, 23.856], [9.493, 1.795, 21.846], [3.095, 3.46, 19.176], [2.572, 5.664, 18.008], [7.741, 9.452, 23.855], [9.498, 1.898, 19.728], [2.468, 7.063, 19.618], [0.574, 9.652, 18.534], [4.242, 9.452, 23.856], [4.583, 10.027, 18.79], [5.992, 9.77, 22.036], [5.99, 1.797, 21.847], [9.492, 9.769, 22.035], [7.793, 2.039, 18.159], [4.486, 9.113, 16.887], [2.666, 9.266, 16.206], [2.49, 8.302, 23.427], [4.238, 7.012, 23.794], [1.766, 8.06, 17.588], [9.492, 3.053, 23.429], [7.746, 7.119, 16.51], [4.242, 5.638, 22.326], [7.744, 4.203, 23.857], [7.744, 7.011, 23.796], [4.243, 1.763, 23.803], [9.639, 7.003, 19.604], [2.491, 4.522, 22.038], [6.393, 8.891, 18.786], [8.436, 8.31, 14.196], [9.492, 4.517, 22.034], [5.992, 3.052, 23.43], [9.492, 8.302, 23.427], [7.951, 0.512, 20.171], [0.742, 7.011, 23.8], [4.243, 0.39, 22.33], [2.486, 7.048, 21.842], [4.229, 5.802, 20.119], [0.742, 1.762, 23.802], [0.672, 0.46, 20.182], [4.838, 1.779, 15.971], [2.352, 1.67, 19.722], [2.493, 1.8, 21.848], [9.174, 8.706, 18.612], [0.908, 4.275, 18.6], [2.492, 3.054, 23.431], [2.215, 5.24, 14.397], [9.298, 3.871, 18.974], [1.217, 6.206, 16.288], [5.993, 4.52, 22.038], [5.992, 7.046, 21.844], [5.839, 7.037, 19.664], [10.171, 6.756, 15.24], [7.735, 6.317, 20.01], [10.392, 6.124, 17.954], [7.743, 0.388, 22.329], [0.741, 5.639, 22.326], [7.943, 5.514, 14.578], [9.211, 1.095, 15.461], [7.742, 1.761, 23.798], [0.743, 0.39, 22.33], [0.798, 4.25, 16.505], [7.744, 5.637, 22.327], [9.495, 7.045, 21.844], [5.992, 8.303, 23.426], [2.493, 9.774, 22.039], [2.598, 10.428, 18.372], [6.062, 7.93, 16.591], [3.156, 3.809, 12.217], [4.069, 8.304, 19.758], [6.037, 4.204, 18.707], [4.138, 3.531, 16.719], [7.692, 3.924, 17.581], [3.911, 7.017, 12.413], [0.866, 1.661, 15.937], [2.951, 0.908, 15.718], [7.207, 9.713, 16.321], [4.029, 6.522, 14.176], [5.039, 4.989, 14.128], [1.16, 2.158, 17.899], [5.363, 7.493, 14.952], [6.662, 4.26, 14.167], [4.141, 0.775, 20.25], [4.214, 4.513, 18.224], [5.378, 6.595, 17.717], [0.745, 2.964, 20.166], [5.137, 0.611, 14.186], [8.035, 10.365, 14.393], [5.448, 0.963, 17.607], [1.311, 4.327, 12.854]]}, "structure_after_r2SCAN": {"cell_angstrom": [10.5, 10.5, 29.0], "elements": "Si O Si O O O O O O Si O O O O Si Si O Si O Si O O O O Si O Si Si O O Si O O Si Si Si O O O Si O Si O O O Si Si Si Si O O O O O O O O O O O Si Si O O Si O O Si O O O O Hf O O O O O O O O O O O Hf Hf Hf O Hf O O O O O Hf Hf O O Hf O Hf O O O Hf O O O O Hf Hf O O Hf O O O O Hf Hf O O Hf Hf O O Hf O O Hf O O O Hf Hf O O O Hf O Hf O Hf O O Ti O O O O Po O Po O O Ti O O O Ti O Ti O O O Po O Po", "tags": "111010101100101011100001100001100000100110101101111001101110001000011100111121222112111212221112212122221211222122212111211211122111122112212222111111111111111111111111", "positions_angstrom": [[6.78, 8.993, 10.714], [-0.038, 1.082, 10.325], [3.066, 8.03, 11.724], [9.895, 1.526, 6.072], [5.918, 9.69, 11.891], [2.95, 8.216, 5.35], [3.979, 1.015, 11.723], [3.954, 6.67, 8.774], [9.162, 2.781, 11.886], [9.968, 1.324, 11.899], [7.539, 0.433, 5.303], [5.524, 9.154, 5.275], [1.502, 7.538, 11.671], [8.316, 4.594, 7.715], [8.372, 6.358, 15.026], [4.426, 3.384, 8.598], [0.537, 9.458, 16.18], [7.223, 4.532, 8.882], [2.108, 2.395, 10.25], [0.412, 2.685, 6.615], [1.203, 8.597, 7.261], [1.874, 0.763, 8.239], [1.94, 2.366, 6.198], [7.432, 5.982, 9.586], [8.193, 6.328, 10.977], [10.326, 4.081, 6.05], [7.068, 9.426, 5.745], [8.041, 10.284, 8.344], [0.317, 2.795, 8.244], [5.822, 8.306, 9.625], [3.478, 2.409, 11.133], [9.375, 7.399, 7.295], [2.1, 6.208, 6.844], [9.219, 7.242, 5.678], [4.06, 9.236, 6.004], [2.875, 1.327, 7.049], [6.316, 2.441, 15.603], [3.12, 4.274, 8.269], [8.546, 5.795, 5.352], [7.734, 3.512, 11.611], [7.738, 7.839, 11.332], [1.636, 7.568, 6.071], [7.802, 5.11, 11.964], [5.764, 4.244, 8.244], [7.49, 3.398, 10.011], [4.62, -0.146, 12.662], [8.265, 1.59, 6.18], [4.355, 8.198, 9.013], [0.628, 6.974, 10.435], [4.602, 3.001, 10.15], [7.638, 10.103, 9.887], [0.289, 7.352, 5.145], [3.415, 0.221, 6.005], [9.828, 6.174, 10.959], [3.361, 8.659, 10.228], [9.588, 9.929, 8.009], [6.622, 2.901, 12.603], [3.415, 9.233, 12.774], [9.297, -0.178, 17.985], [7.849, 1.303, 7.759], [10.303, 8.498, 8.058], [2.657, 5.803, 8.318], [1.506, 5.997, 9.469], [7.112, 9.356, 7.377], [8.732, 4.411, 6.171], [4.313, 8.902, 7.555], [8.168, 8.371, 5.143], [1.008, 1.713, 9.267], [9.233, 0.07, 12.494], [0.044, 8.207, 9.6], [4.19, 2.051, 7.695], [7.878, 3.098, 5.679], [7.404, 9.684, 18.125], [0.771, 1.871, 12.833], [0.579, 4.904, 20.056], [0.549, 7.45, 19.771], [0.428, 3.316, 23.701], [2.541, 6.836, 14.992], [3.93, 3.316, 23.701], [0.43, 8.565, 23.702], [9.182, 0.906, 21.692], [2.768, 2.614, 19.098], [2.29, 4.853, 17.881], [7.43, 8.564, 23.701], [9.196, 1.104, 19.611], [2.151, 6.256, 19.522], [0.183, 8.864, 18.307], [3.931, 8.564, 23.701], [4.261, 9.139, 18.691], [5.681, 8.882, 21.882], [5.678, 0.909, 21.692], [9.181, 8.881, 21.881], [7.475, 1.402, 18.14], [4.242, 8.389, 16.73], [2.392, 8.568, 16.103], [2.179, 7.414, 23.272], [3.927, 6.124, 23.639], [1.42, 7.254, 17.334], [9.181, 2.165, 23.274], [7.591, 6.61, 16.423], [3.93, 4.749, 22.171], [7.432, 3.315, 23.702], [7.432, 6.123, 23.642], [3.932, 0.875, 23.648], [9.356, 6.215, 19.453], [2.18, 3.634, 21.883], [6.117, 8.01, 18.537], [8.347, 7.721, 14.103], [9.181, 3.629, 21.879], [5.68, 2.164, 23.275], [9.181, 7.414, 23.273], [7.619, -0.304, 20.045], [0.43, 6.123, 23.646], [3.932, -0.498, 22.176], [2.174, 6.16, 21.688], [3.906, 4.932, 19.948], [0.431, 0.874, 23.647], [0.338, -0.383, 19.988], [4.708, 0.992, 16.027], [2.03, 0.803, 19.6], [2.182, 0.912, 21.693], [8.864, 7.913, 18.5], [0.6, 3.452, 18.513], [2.18, 2.166, 23.276], [1.755, 4.451, 14.389], [9.045, 3.126, 18.921], [0.953, 5.401, 16.165], [5.682, 3.632, 21.883], [5.681, 6.157, 21.69], [5.559, 6.085, 19.481], [9.936, 5.986, 15.091], [7.467, 5.474, 19.799], [10.092, 5.319, 17.808], [7.432, -0.501, 22.174], [0.43, 4.751, 22.172], [7.59, 4.945, 14.567], [9.127, 0.639, 15.277], [7.43, 0.873, 23.644], [0.432, -0.498, 22.175], [0.474, 3.399, 16.43], [7.432, 4.748, 22.172], [9.184, 6.157, 21.69], [5.68, 7.414, 23.271], [2.181, 8.886, 21.884], [2.311, 9.544, 18.202], [5.862, 7.265, 16.576], [3.112, 3.482, 12.292], [3.827, 7.408, 19.626], [5.746, 3.645, 18.689], [3.903, 2.664, 16.708], [7.41, 3.285, 17.596], [3.876, 6.731, 12.252], [0.71, 1.04, 15.8], [2.868, 0.142, 15.675], [7.012, 9.24, 16.108], [4.025, 6.191, 14.052], [4.731, 4.508, 14.268], [0.854, 1.325, 17.798], [5.344, 7.115, 14.742], [6.322, 3.698, 14.256], [3.814, -0.09, 20.101], [3.856, 3.693, 18.2], [5.141, 5.85, 17.454], [0.449, 2.121, 20.068], [5.152, 0.366, 14.078], [7.963, 9.79, 14.327], [5.339, 0.084, 17.665], [1.173, 3.892, 12.649]]}, "run_times": ["melt and quench of 2 cells with the learned potential PET-MAD, 64 runs (168 atoms): 2,137 to 4,847 s each on 4 vCPUs (AMD EPYC, Intel Xeon).", "r²SCAN relaxation, 127 runs (168 atoms): 443 to 2,405 s each on 16 vCPUs (AMD EPYC, Intel Xeon).", "HSE06 single point, 4 runs (168 atoms): 873 to 1,854 s each on 16 vCPUs (AMD EPYC, Intel Xeon)."]}